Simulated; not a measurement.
{"formula": "C7H14BiNO2S2", "space_group": "P2_1", "property": "relaxed structure and formation energy", "method": {"name": "r²SCAN+rVV10", "program": "our DFT code", "known_error": "On molecular and organic crystals with hydrogen in our tests, none with a Hubbard U, it put 14 formation energies 0.1 eV per atom below their measured enthalpies, and made volumes 5% too small, on average. Its competing phases and elements may have used any of our builds. Put on one zero, their energies agreed within 0.13 meV per atom in nine of ten, but about one magnetic run in fifty ended in another state."}, "notes": ["The values with spin–orbit coupling rest on a further run, with no atom moved. All the others leave it out. In our tests on six compounds, our DFT code and VASP differed by 0.01 eV per atom on average in the coupling's effect on the formation energy.", "The hull is built from a list of measured and predicted phases of these elements, in the same method. Most of those were relaxed by a learned potential and then loosely by DFT, which in a few left the potential's cell as it was.", "Without spin–orbit coupling, which lowers free atoms of Tl, Pb, Bi and Po, the cohesive energy is too high.", "The formation energy leaves out zero-point energy, which matters with so much hydrogen.", "The cohesive energy is relative to free atoms, and not to free molecules.", "An organic compound can lie far above the hull and still keep, since its bonds change only over high barriers.", "The groups are judged by their atoms' distances, and leave out bonds to metals.", "A label such as H1 counts that element's sites, in the structure's order.", "Our list of phases has no other structure of this formula, so none was compared.", "Without spin–orbit coupling, the gap in r²SCAN+rVV10 of a compound of Pb, Bi or Po can be far wider than the real one, as it is in PbTe and Bi₂Te₃.", "With spin–orbit coupling a gap in r²SCAN+rVV10 is usually too narrow, so it needn't be nearer the real one than the gap without."], "structure": {"cell": {"a": 8.736, "b": 7.264, "c": 9.14, "beta": 110.17}, "sites": [["N", "2a", 0.1031, 0.0028, 0.255], ["H", "2a", 0.0063, 1.0381, 0.0097], ["H", "2a", 0.0125, 0.9205, 0.6458], ["H", "2a", 0.0383, 0.5892, 0.6154], ["H", "2a", 0.0289, 0.789, 0.37], ["H", "2a", 0.0906, 0.3127, 0.8307], ["H", "2a", 0.1077, 0.3892, 0.2356], ["H", "2a", 0.1104, 0.7171, 0.2252], ["H", "2a", 0.1168, 0.6521, 0.8142], ["H", "2a", 0.1819, 0.1725, 0.1065], ["H", "2a", 0.202, 0.931, 0.0837], ["H", "2a", 0.3815, 0.8055, 0.9694], ["H", "2a", 0.3668, 0.0868, 0.8012], ["H", "2a", 0.4175, 0.2659, 0.0272], ["H", "2a", 0.4596, 0.4651, 0.9379], ["Bi", "2a", 0.3987, 0.0384, 0.4374], ["C", "2a", 0.0044, 0.6412, 0.7122], ["C", "2a", 0.0338, 0.8182, 0.2546], ["C", "2a", 0.0748, 0.3283, 0.3298], ["C", "2a", 0.1243, 0.0384, 0.1042], ["C", "2a", 0.3935, 0.5649, 0.2047], ["C", "2a", 0.4543, 0.9753, 0.8107], ["C", "2a", 0.491, 0.8719, 0.9631], ["O", "2a", 0.2636, 0.5595, 0.0946], ["O", "2a", 0.4111, 0.6494, 0.3344], ["S", "2a", 0.2548, 0.3185, 0.507], ["S", "2a", 0.3558, 0.8205, 0.646]], "relaxed_in": "r²SCAN+rVV10", "before_relaxation": {"source": "a measured one from the Crystallography Open Database", "space_group": "P2_1", "cell": {"a": 8.847, "b": 7.434, "c": 9.51, "beta": 111.89}, "sites": [["N", "2a", 0.1, 0, 0.258], ["H", "2a", 0.0126, 0.9995, 0.0311], ["H", "2a", 0.0152, 0.8977, 0.6619], ["H", "2a", 0.0349, 0.5892, 0.6279], ["H", "2a", 0.0444, 0.7936, 0.3657], ["H", "2a", 0.0748, 0.3113, 0.8037], ["H", "2a", 0.0897, 0.3613, 0.2395], ["H", "2a", 0.1002, 0.7318, 0.235], ["H", "2a", 0.1086, 0.6387, 0.8003], ["H", "2a", 0.1647, 0.1248, 0.1025], ["H", "2a", 0.1873, 0.9156, 0.1032], ["H", "2a", 0.3596, 0.8572, 0.9356], ["H", "2a", 0.3724, 0.0857, 0.7833], ["H", "2a", 0.4643, 0.2929, 0.0423], ["H", "2a", 0.4898, 0.4775, 0.9745], ["Bi", "2a", 0.3921, 0.0427, 0.4435], ["C", "2a", 0.008, 0.6313, 0.712], ["C", "2a", 0.037, 0.8183, 0.264], ["C", "2a", 0.064, 0.3173, 0.324], ["C", "2a", 0.118, 0.0113, 0.111], ["C", "2a", 0.399, 0.5793, 0.209], ["C", "2a", 0.452, 0.9893, 0.797], ["C", "2a", 0.466, 0.8953, 0.942], ["O", "2a", 0.277, 0.5943, 0.0984], ["O", "2a", 0.42, 0.6543, 0.3342], ["S", "2a", 0.2493, 0.3168, 0.4954], ["S", "2a", 0.3523, 0.8293, 0.6365]]}}, "values": {"formation_energy_eV_per_atom": -0.289, "energy_above_hull_meV_per_atom": 139, "cohesive_energy_eV_per_atom": 4.21, "band_gap_eV": 3.4, "gap_is_direct": false, "least_direct_gap_eV": 3.48, "density_g_per_cm3": 2.55, "volume_Å3_per_atom": 10.08, "magnetic_order": "none", "formation_energy_with_spin_orbit_eV_per_atom": -0.277, "band_gap_with_spin_orbit_eV": 2.77, "least_direct_gap_with_spin_orbit_eV": 2.83, "covalent_groups_of_non_metals_per_formula_unit": {"C4H10NS": 1, "C3H4O2S": 1}, "dimensions_of_bonding": 0, "is_polar": true, "nearest_neighbours_Å": {"H–C": 1.09, "C–O": 1.23, "N–C": 1.47, "C–S": 1.83, "Bi–O": 2.32}, "neighbours": {"N": "3 C (2 at 1.47 and 1 at 1.48 Å) and 1 Bi at 2.56 Å", "H1, H2, H3, H4, H5, H6, H7, H8, H9, H10, H11, H12, H13 and H14": "1 C at 1.09 to 1.10 Å", "Bi": "2 O at 2.32 and 2.99 Å, 1 N at 2.56 Å and 4 S (2 at 2.58 to 2.60 and 2 at 3.24 to 3.30 Å)", "C1": "2 H at 1.09 and 1.10 Å (107° apart), 1 N at 1.48 Å and 1 C at 1.51 Å (N–C–C 113°)", "C2 and C4": "3 H at 1.09 to 1.10 Å and 1 N at 1.47 Å", "C3": "2 H at 1.09 Å (108° apart), 1 C at 1.51 Å and 1 S at 1.83 Å (C–C–S 112°)", "C5": "2 O at 1.23 and 1.30 Å (123° apart) and 1 C at 1.53 Å", "C6": "1 H at 1.10 Å, 2 C at 1.52 and 1.53 Å (C–C–C 112°) and 1 S at 1.84 Å", "C7": "3 H at 1.09 Å and 1 C at 1.52 Å", "O1": "1 C at 1.23 Å", "O2": "1 C at 1.30 Å and 2 Bi at 2.32 and 2.99 Å", "S1 and S2": "1 C at 1.83 to 1.84 Å and 2 Bi (1 at 2.58 to 2.60 and 1 at 3.24 to 3.30 Å)"}, "shortest_distances_of_other_pairs_Å": {"Bi–C": 3.15}, "lowest_mixture_of_other_formulas": [{"formula": "CH4", "space_group": "I-43m", "share_of_atoms": 0.278, "formation_energy_eV_per_atom": -0.258, "structure_is_from": "the Materials Project"}, {"formula": "H2O", "space_group": "R-3", "share_of_atoms": 0.222, "formation_energy_eV_per_atom": -1.067, "structure_is_from": "the Materials Project"}, {"formula": "(NH4)2S", "space_group": "Fm-3m", "share_of_atoms": 0.204, "formation_energy_eV_per_atom": -0.377, "structure_is_from": "OQMD"}, {"formula": "C", "share_of_atoms": 0.204}, {"formula": "Bi2S3", "space_group": "Pnma", "share_of_atoms": 0.093, "formation_energy_eV_per_atom": -0.454, "structure_is_from": "the Materials Project"}], "energy_above_that_mixture_meV_per_atom": 139}, "measured": ["Measured at an unlisted temperature: a = 8.847 Å, b = 7.434 Å, c = 9.510 Å and β = 111.89° (Inorganic Chemistry, 2004; COD 4311689). The relaxed volume is 6.2% smaller. In the measured cell, the relaxed fractional coordinates put every atom but H within 0.28 Å of its measured place, and every H within 0.47 Å. A measured place of H is often rough, above all where it was found with X-rays, which hardly see H and put it too near the atom that it is bonded to. One C atom's 2 nearest O in the measured crystal lie at a mean of 1.23 Å, and in the relaxed one the same atoms lie at a mean of 1.26 Å. One C atom's nearest C in the measured crystal lies at 1.50 Å, and in the relaxed one those two lie 1.53 Å apart. Either the calculation or the measurement may be at fault, since published coordinates are often much less sure than the cell."], "notes_on_the_results": {"notes": ["DFT reaches this structure both by itself and after a learned potential has taken the relaxation's first steps. No distortion of lower symmetry was looked for, except any that an order of spins or orbitals brings, so the crystal may be unstable against one.", "Its volume ends 6% smaller than in the measured structure from which it began. The calculation leaves out thermal and zero-point expansion.", "Through its 1 N, 2 O and 4 S, Bi shares faces with 2 Bi. That count leaves out C.", "The strongest bonds, judged by their lengths, form separate BiC₇O₂NH₁₄S₂ groups, and the shortest contact between those is H–O at 2.22 Å. Between atoms other than H it is Bi–O at 2.99 Å.", "The formation energy is relative to N₂ molecules, H₂ molecules, rhombohedral Bi, graphite, O₂ molecules and orthorhombic S₈.", "No moments survive from a start with parallel spins.", "The band gap is indirect, from a point near k = (0.03, 0.34, −0.25) to a point near k = (0.49, 0.18, 0.01). The least direct gap lies at a point near k = (0, 0.27, 0.5). Here k is in the reciprocal axes of the conventional cell."]}, "run_times": {"relaxation_and_ground_state": ["The learned potential PET-MAD, first guess at the structure, which DFT may not use (54 atoms): 30 s on 4 vCPUs (AMD EPYC).", "Our DFT code, r²SCAN+rVV10 single point, 3 runs (54 atoms): from 12 s (18 k-points) to 23 s (3×3×3 k-mesh, spin-polarised) on 16 vCPUs (AMD EPYC), summing to 52 s.", "Our DFT code, r²SCAN+rVV10 relaxation, 4 runs (54 atoms): from 21 s (18 k-points, 7 steps) to 58 s (3×3×3 k-mesh, 15 steps) on 16 vCPUs (AMD EPYC), summing to 2.2 min.", "Our DFT code, r²SCAN+rVV10 single point with band energies, 3 runs (54 atoms, 24 k-points): from 15 s (bands at 17 k-points) to 31 s (bands at 68 k-points) on 16 vCPUs (AMD EPYC), summing to 73 s.", "Our DFT code, r²SCAN+rVV10+SOC single point with band energies, 2 runs (54 atoms, 18 k-points): 28 s (with a search for the band edges over many further k-points) and 39 s (bands at 15 k-points) on 16 vCPUs (AMD EPYC).", "Together these used 88 vCPU-minutes."]}}